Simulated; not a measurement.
{"formula": "Sr2O(CN2)", "space_group": "R-3m", "property": "Seebeck coefficient against doping and temperature", "of": {"carriers": "electrons"}, "method": {"name": "Boltzmann equation at a constant relaxation time, on r²SCAN's bands with spin–orbit coupling", "program": "The DFT code and BoltzTraP2 26.3.1", "known_error": "In our only tests with gaps over 1 eV in r²SCAN, on three oxides and TiCoSb, whose gaps reach 2.2 eV, it fell short of all 14 measured coefficients, typically by a third. Our checks add no k-points between the lines that a note describes, so a value can occasionally be off by several times what they show, above all where many bands cross near an edge, as in a supercell."}, "notes": ["Each mass is that of one parabolic band with as many electrons and the same conductivity or Seebeck coefficient.", "The values without an axis are for grains of all orientations side by side.", "While one sign of carrier conducts, the coefficient depends on how the relaxation time changes with energy, and not on its length. The second set of values has scattering in proportion to the density of states, which in doped crystals missed measurements by more, nearly always falling short, and sometimes had the wrong sign.", "Doping only moves the Fermi level in the static crystal's bands, which is crude at 10²¹ per cm³. Phonon drag and polarons are left out, and whether the crystal can be so doped or so heated isn't calculated.", "The remaining notes are on the crystal's structure and ground state.", "The gap in r²SCAN is typically 20 to 30% too narrow, by our tests."], "caution": "Some of these results are doubtful; see the notes after them.", "structure": {"cell": {"a": 3.806, "c": 24.217}, "sites": [["Sr", "6c", 0, 0, 0.2268], ["C", "3a", 0, 0, 0], ["O", "3b", 0, 0, 0.5], ["N", "6c", 0, 0, 0.0507]], "relaxed_in": "r²SCAN", "starting_structure": "a calculated one, made by putting other elements into a structure from the Materials Project or the Crystallography Open Database and relaxing it with the learned potential PET-OMat"}, "values": {"net_doping_per_cm3": [1e+18, 1e+19, 1e+20, 1e+21], "seebeck_coefficient_microvolt_per_K": {"300 K": [-584, -386, -200, -68], "600 K": [-683, -485, -290, -121], "900 K": [-737, -539, -342, -159]}, "seebeck_coefficient_with_scattering_by_density_of_states_microvolt_per_K": {"300 K": [-528, -332, -149, -37], "600 K": [-624, -426, -234, -85], "900 K": [-684, -486, -291, -124]}, "seebeck_coefficient_by_axis_microvolt_per_K": {"a": {"300 K": [-586, -389, -202, -72], "600 K": [-688, -490, -295, -126], "900 K": [-743, -545, -348, -164]}, "c": {"300 K": [-574, -376, -189, -41], "600 K": [-654, -456, -260, -81], "900 K": [-696, -497, -300, -112]}}, "conductivity_over_relaxation_time_1e18_per_ohm_m_s": {"300 K": [0.035, 0.35, 3.5, 32], "600 K": [0.033, 0.33, 3.3, 31], "900 K": [0.032, 0.32, 3.2, 30]}, "conductivity_over_relaxation_time_by_axis_1e18_per_ohm_m_s": {"a": {"300 K": [0.043, 0.43, 4.3, 42], "600 K": [0.043, 0.43, 4.2, 42], "900 K": [0.042, 0.42, 4.2, 41]}, "c": {"300 K": [0.018, 0.18, 1.7, 13], "600 K": [0.015, 0.15, 1.4, 11], "900 K": [0.012, 0.12, 1.2, 9.2]}}, "fermi_level_above_the_conduction_band_bottom_eV": {"300 K": [-0.11, -0.05, 0.02, 0.16], "600 K": [-0.28, -0.16, -0.03, 0.15], "900 K": [-0.47, -0.29, -0.1, 0.12]}, "conductivity_mass_in_electron_masses": {"300 K": [0.81, 0.81, 0.82, 0.87], "600 K": [0.84, 0.85, 0.85, 0.9], "900 K": [0.88, 0.88, 0.89, 0.93]}, "seebeck_mass_in_electron_masses": {"300 K": [2.0, 2.0, 2.1, 2.3], "600 K": [2.2, 2.2, 2.2, 2.3], "900 K": [2.2, 2.2, 2.2, 2.2]}, "highest_power_factor_over_relaxation_time_1e10_W_per_m_K2_s": {"300 K": 16, "600 K": 46, "900 K": 77}, "doping_at_that_power_factor_per_cm3": {"300 K": 4e+20, "600 K": 8e+20, "900 K": 1e+21}, "seebeck_coefficient_at_that_power_factor_microvolt_per_K": {"300 K": -112, "600 K": -138, "900 K": -159}, "gap_of_these_bands_eV": 4.05}, "ground_state": {"method": "r²SCAN", "program": "dft", "energy_above_hull_meV_per_atom": 27, "magnetic_order": "none"}, "notes_on_the_results": {"notes": ["The bands have a gap of 4.05 eV, against a gap of 4.06 eV without spin–orbit coupling.", "Within 0.3 eV of their bottom, the conduction bands have minima at the zone-boundary point k = (0.5, 0, 0.5) (3 valleys) and at Γ (one valley, 0.06 eV higher). Here k is in the reciprocal axes of the conventional cell. Valleys with a barrier of under 15 meV between them count as one. Where two bands cross, the interpolation can make the crossing look like a valley.", "The sums count the calculated bands' states within 1.2 eV of the band edges, with BoltzTraP2's limit on the Fermi function's argument (fd._FD_XMAX) set to 60. For the second set, our script finds the mean squared velocity at each energy in bins of 0.005 meV, on up to eight randomly shifted k-meshes.", "BoltzTraP2 interpolated the bands from 593 k-points that symmetry leaves distinct, and misses further points near the edges by about 1 meV. The crystal's lattice planes lie up to 8.1 Å apart, so each k-point near a band edge was put on a line of 16 across the zone, at right angles to those planes. As a check, the sums were repeated with lines of half as many, and with a Fourier series that is smoother from one line to the next, each time with other random shifts. That changes the given tables of Seebeck coefficients and conductivities by 1% or less, with a coefficient's size taken as at least 86 μV/K and at most 500.", "The highest power factor is sought among the dopings of 10¹⁷ to 10²¹ per cm³ that give the coefficient the carriers' own sign, and leave the Fermi level within 0.5 eV of the gap. At 900 K it is still rising at one of those limits."]}, "run_times": {"this_property": ["r²SCAN+SOC single point with band energies, 3 runs (6 atoms, 100 k-points): from 6 s (bands at 50 k-points) to 10 s (bands at 148 k-points) on 16 vCPUs (AMD EPYC), summing to 23 s.", "r²SCAN+SOC single point with band energies, 2 runs (6 atoms, 100 k-points): 64 s (bands at 192 k-points) and 81 s (bands at 191 k-points) on 4 vCPUs (Intel Xeon).", "BoltzTraP2, band interpolation and Boltzmann transport, 3 runs (6 atoms, 7 bands): from 19 s (593 irreducible k-points) to 22 s (401 irreducible k-points) on 4 vCPUs (AMD EPYC), summing to 63 s.", "BoltzTraP2, band interpolation and search for valleys (6 atoms, 7 bands, 216 irreducible k-points): 4 s on 4 vCPUs (AMD EPYC).", "Together these used 20 vCPU-minutes."]}}